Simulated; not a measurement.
{"fragment": "cyclo[C(CHCH3)CHCH(O)CHCH]", "formula": "C7H8O", "face": "Ru(10-11)", "about": "Part of a network of reactions for the thermal atomic layer deposition of Ru on itself. The slab was cut from the crystal at rev-vdW-DF2's lattice (a = 2.711, c = 4.276 Å), and is 6.5 Å thick, with its lowest 50% of atoms held. In rev-vdW-DF2 its surface energy is 10% above that of the lowest face that was tried, (0001). In rev-vdW-DF2's tests of this slab with Cl, CO and an adatom, a finer k-mesh than the energies' moved an energy of adsorption by up to 0.02 eV (1.0%), a wider cell (where the site was the same) by 0.008 eV (0.4%), and more held layers by 0.09 eV (4.8%), where the percentages are of those energies' mean size.", "method": "Plane-wave PAW DFT. rev-vdW-DF2 made the structures and vibrations, from starts that learned potentials proposed, and r²SCAN+rVV10, optB88-vdW and RPBE are single points on those structures. optB88-vdW is close kin to rev-vdW-DF2, so their agreement shows little, and RPBE has no dispersion, so it binds large fragments too weakly. A star marks what is adsorbed. Each fragment is alone in its cell on a clean face, where a film that grows is crowded and rough. Energies are electronic, with no zero-point energy unless they say so. The slab is Ru56, with its lowest 28 atoms held, in a cell of 0.93 nm² by 22.5 Å, with a dipole correction. Its k-mesh is 2×2 shifted for structures and 3×3 for energies, which are extrapolated from a Gaussian smearing of 0.2 eV. Each energy had a search for lower electronic states. rev-vdW-DF2's also tested for a magnet, and the other methods have spin only where it found one. Free molecules and solids were relaxed in rev-vdW-DF2 too, in cells and meshes of their own, and each method has one cutoff for them and the slab. Atoms count as bonded within 1.22 times the sum of their covalent radii plus 0.1 Å, and hollows of different stacking aren't told apart. Wavenumbers are with the slab held still, so by the reduced mass the stretch of a bond to one of its atoms is too low, by up to about half where that atom is much the lighter.", "search": "The learned potential PET-MAD relaxed 112 starts, which were made by docking it at random sites. It then tried 96 changes to the lowest. Another learned potential relaxed 144 more starts. DFT relaxed 5 of the proposed structures.", "known_errors": ["Against 9 binding energies of H, O and small molecules on Ru, Rh and Ir, derived from measurements, the mean absolute error was 0.33 eV (29% of the mean size) in rev-vdW-DF2, 0.49 (43%) in r²SCAN+rVV10, 0.33 (29%) in optB88-vdW and 0.29 (25%) in RPBE. In rev-vdW-DF2, all of them were too strong. RPBE's error is mostly that of NH₃ and two alkanes, which it binds too weakly or not at all. In rev-vdW-DF2, 7 differences between them of over 0.2 eV (0.61 on average) were 25% off, and 100% had the right sign. So rev-vdW-DF2 missed our pass mark (0.2 eV and 25%, with differences under 50% off and 85% right in sign). Trends between faces are barely tested. No measured case had a halogen, a precursor or a large ligand, or was on Mo or a compound.", "A random 75 early fragments were searched again, about three times as hard and from another seed. In rev-vdW-DF2 that found a state over 0.1 eV lower (3% of a mean formation energy) in 6 of them, by at most 0.8 eV. The larger ones among them had had about 50 to 65 starts on PET-MAD, where later ones have 112."], "first_starts_that_became_something_else_on_PET-MAD": {"cyclo[C(CHCH3)CHC(O)CHCH]* + H*": 19, "cyclo[C(CHCH3)CCHCH(O)CH]* + H*": 4, "[CH3][CH][C]1[CH][CH]2[O][CH]2[CH]1*": 4, "CH3CHC(CHCH)CHCHO*": 4, "others": 9}, "formation_energy_eV": {"reaction": "7 CH4(g) + H2O(g) → cyclo[C(CHCH3)CHCH(O)CHCH]* + 11 H2(g)", "rev-vdW-DF2": 4.83, "r²SCAN+rVV10": 5.4, "optB88-vdW": 4.93, "RPBE": 8.08, "range": "3.25 eV, 56% of their mean size (0.57 eV without RPBE)", "signs": "agree"}, "in_rev-vdW-DF2": {"bonded": "C to 2 Ru; C to 1 Ru (×4); O to 2 Ru", "bonds_to_the_slab_Å": {"C5–Ru(s)": [2.22, 2.46], "C7–Ru(s)": [2.19], "C8–Ru(s)": [2.38], "C10–Ru(s)": [2.15], "O14–Ru(s)": [2.08, 2.08], "C15–Ru(s)": [2.14]}, "own_bonds_Å": {"C1–C5": 1.51, "C5–H6": 1.14, "C5–C7": 1.44, "C7–C8": 1.45, "C8–C10": 1.46, "C10–C12": 1.53, "C12–O14": 1.45, "C7–C15": 1.48, "C12–C15": 1.53}, "bader_charge_e": -1.03, "bader_charges_e": {"C1": 0.03, "C5": -0.17, "C7": -0.09, "C8": -0.15, "C10": -0.14, "C12": 0.47, "O14": -0.98, "C15": -0.15}, "work_function_eV": {"clean": 5.2, "with_it": 4.22}, "d_band_centre_of_the_bonded_atoms_when_clean_eV": -1.38, "largest_move_of_a_slab_atom_Å": 0.14, "wavenumbers_cm-1": "77 120 162 185 189 226 307 331 341 395 418 448 510 556 603 617 698 764 828 861 903 916 934 952 969 971 1028 1036 1061 1155 1194 1211 1246 1254 1274 1303 1353 1402 1416 1434 2514 2827 2899 2956 3001 3004 3033 3051", "poses_and_their_eV_above_it_on_the_structures_mesh": [["C to 2 Ru; C to 1 Ru (×4); O to 2 Ru", 0.0], ["C to 1 Ru (×5); O to 2 Ru", 0.01], ["C to 1 Ru (×4); O to 2 Ru", 0.02], ["C to 1 Ru (×5); O to 2 Ru", 0.04], ["C to 1 Ru (×5); O to 2 Ru", 0.07]], "structure_Å": "C1 0.00 0.00 2.78; H2 0.16 1.09 2.83; H3 -0.11 -0.38 3.81; H4 0.91 -0.45 2.35; C5 -1.22 -0.35 1.95; H6 -1.42 -1.48 2.01; C7 -2.45 0.38 2.04; C8 -2.55 1.83 2.04; H9 -1.80 2.49 2.48; C10 -3.96 2.19 1.90; H11 -4.29 3.13 2.35; C12 -4.77 0.94 2.21; H13 -5.03 0.90 3.30; O14 -6.05 0.89 1.54; C15 -3.81 -0.19 1.85; H16 -3.98 -1.16 2.35; Ru(s) -1.49 0.89 0.13; Ru(s) -1.49 -1.85 0.02; Ru(s) -3.79 2.30 -0.25; Ru(s) -6.44 2.30 0.06; Ru(s) -6.42 -0.51 0.06; Ru(s) -3.79 -0.48 -0.27"}, "run_times": ["a search for a fragment's poses with the learned potential PET-MAD (72 atoms): 539 s on 16 vCPUs (Intel Xeon).", "relaxations with a learned potential, and not DFT (72 atoms): 17 s on one shared H100.", "rev-vdW-DF2 relaxation of a slab, 6 runs (56 to 72 atoms): 27 to 315 s each on 16 vCPUs (AMD EPYC, Intel Xeon).", "rev-vdW-DF2 single point on a slab, with a search for lower electronic states, 4 runs (56 to 72 atoms): 19 to 360 s each on 16 vCPUs (AMD EPYC, Intel Xeon).", "r²SCAN+rVV10 single point on a slab, with a search for lower electronic states, 2 runs (56 to 72 atoms): 134 to 142 s each on 16 vCPUs (AMD EPYC).", "optB88-vdW single point on a slab, with a search for lower electronic states, 2 runs (56 to 72 atoms): 45 to 68 s each on 16 vCPUs (AMD EPYC, Intel Xeon).", "RPBE single point on a slab, with a search for lower electronic states, 2 runs (56 to 72 atoms): 45 to 65 s each on 16 vCPUs (Intel Xeon).", "rev-vdW-DF2 force constants of an adsorbate by finite differences in the DFT code, 3 runs (72 atoms): 391 to 506 s each on 16 vCPUs (AMD EPYC, Intel Xeon)."]}